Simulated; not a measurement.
{"material": "amorphous SiO₂/largely crystalline HfO₂ with an oxide layer of 75% P and 25% La", "family": "dipole layers between amorphous silica and largely crystalline hafnia", "design": {"dopant": "La", "codopant": "P", "share": 75}, "added_cations_1e14_per_cm2": {"La": 1.81, "P": 5.44}, "method": "Learned potentials made this structure. NEP89 quenched the two films, and PET-MAD relaxed them, and then, with every mass set to 25 u, melted the middle of the stack at 5000 K, held it at 3200 K for 4.5 ps, cooled it to 1400 K in 9 ps and then to 100 K, and relaxed it. r²SCAN at 500 eV (PAW, Γ point, dipole correction) then relaxed it for up to 12 steps, towards 0.12 eV/Å. Atoms tagged 0 stayed where the potentials put them, and those tagged 2 moved as one body. The undoped stacks' and crystalline oxides' values were calculated beforehand in the DFT code, with the same PAW files. A threshold shift is the vacuum step of a blank, which is the same stack with a layer of HfO₂, less this stack's. In trials with P alone, no chain of bonds joined the silica to the hafnia in 3 of 16 cells. The shift of such a cell is that of two separate faces with the oxide between them, and not of a bonded gate stack.", "check_against_measurements": "This method missed its check: for six elements, differences between mean shifts were 0.32 V off, where 0.25 was allowed and predicting no change gives 0.44. That supports a large change's direction, and not its size. The other quantities are unchecked. No measured shift was compared for P.", "limits": "There is no silicon channel, gate metal or fixed charge, and the layer was put at the interface by hand. The potentials have no explicit long-range electrostatics. PET-MAD's energies favour large dipoles more than r²SCAN's do, so it probably exaggerates differences between layers. The slab's free faces can set its gap. The melt's height is fixed by an assumed volume for each oxide, which the added thickness mostly repeats.", "note": "This is one small glass. Its step scatters from glass to glass by 0.6 to 1.2 V, depending on the layer, so only the mean of many is a prediction. A state's shares are as the DFT code divides it among the atoms, and another division would give other shares.", "zero_of_the_shifts": "The blank only adds HfO₂ to HfO₂, which should shift nothing, yet its vacuum step lies 0.26 ± 0.05 V from that of the stack with no layer, for an unknown cause. So the zero of these shifts is unsure by about that much, and those from the blank were mostly more negative than the measured ones.", "threshold_shift_of_all_cells_V": {"mean": -0.51, "standard_error": 0.103, "cells": 127, "mean_from_the_stack_with_no_layer": -0.246}, "r2SCAN": {"vacuum_step_hafnia_less_silica_eV": 1.249, "slab_gap_eV": 2.625, "highest_filled_state_shares": {"O": 0.95, "Si": 0.0, "Hf": 0.05, "La": 0.0, "P": 0.0}, "lowest_empty_state_shares": {"O": 0.63, "Si": 0.36, "Hf": 0.0, "La": 0.0, "P": 0.01}, "threshold_shift_V": -2.265, "largest_force_left_eV_per_angstrom": 0.118, "dopants": {"La": {"effective_coordination_number": 5.43, "oxygen_bond_angstrom": 2.426, "share_of_its_oxygens_on_Si": 0.42, "share_of_its_oxygens_on_Hf": 0.58}, "P": {"effective_coordination_number": 3.96, "oxygen_bond_angstrom": 1.536, "share_of_its_oxygens_on_Si": 0.33, "share_of_its_oxygens_on_Hf": 0.58}}, "Si_O_Si_bridges": 41, "oxygens_on_one_Si": 14, "O_O_bonds": 0}, "structure_from_the_learned_potentials": {"cell_angstrom": [10.5, 10.5, 30.0], "elements": "O Si O O O Si Si Si Si O O Si O O O O Si O O O O O O Si O Si O O O O O Si O O O O Si O O Si O O Si O Si Si O O O Si Si Si Si O Si Si O Si O O O Si Si O O O O O O O O O O Hf O O O Hf Hf Hf O O O Hf O O O O Hf Hf Hf Hf O Hf Hf O O O O O Hf Hf O O O Hf Hf Hf O O O O O O O Hf O O O O O O O Hf O O Hf Hf Hf O O Hf O O O O Hf O O O O O O Hf La P O O O O P O P O O La O O O O P O P O O O P O O O", "tags": "10011101111111000001100011010111011110101011100001010001110100000111000122221112212121111111212211222121222122221112111221121212211122112211221211111111111111111111111111", "positions_angstrom": [[5.45, 0.888, 10.739], [4.524, 10.298, 5.732], [1.972, 4.996, 6.278], [3.212, 10.096, 9.946], [1.386, 5.758, 12.545], [4.488, 2.196, 11.112], [3.104, 3.962, 6.848], [9.425, 9.193, 13.479], [5.881, 9.83, 10.786], [10.456, 7.074, 10.672], [9.435, 10.339, 12.313], [0.867, 7.193, 12.014], [1.979, 0.323, 12.243], [1.331, 3.055, 12.922], [4.598, 0.019, 7.37], [3.506, 0.895, 5.069], [0.924, 6.164, 6.743], [7.426, 4.479, 6.125], [9.435, 8.549, 8.442], [0.725, 4.605, 14.909], [6.031, 4.443, 13.09], [1.912, 10.171, 6.673], [0.801, 6.593, 8.312], [9.848, 1.529, 6.076], [10.403, 7.973, 13.084], [7.327, 5.215, 12.368], [3.828, 8.836, 5.508], [4.853, 2.307, 12.689], [4.62, 3.964, 6.181], [3.21, 4.471, 14.202], [5.705, 5.972, 9.653], [9.919, 7.164, 9.15], [3.237, 8.404, 8.026], [0.165, 1.772, 11.033], [7.552, 4.634, 10.873], [7.382, 9.059, 11.014], [2.044, 9.695, 11.034], [7.57, 10.186, 7.325], [8.571, 5.15, 13.315], [2.565, 8.672, 6.552], [0.606, 9.825, 10.284], [9.697, 3.078, 6.483], [6.143, 2.825, 16.392], [7.324, 2.333, 13.5], [7.458, 5.277, 9.368], [2.15, 1.126, 5.952], [9.974, 0.565, 7.389], [9.91, 5.659, 6.359], [6.497, 2.114, 6.712], [4.758, 4.709, 9.22], [7.138, 0.727, 6.142], [9.941, 0.322, 10.839], [8.919, 4.444, 6.831], [8.658, 4.427, 8.449], [4.135, 9.626, 8.655], [1.584, 1.889, 11.842], [5.483, 9.149, 9.401], [1.733, 4.549, 13.634], [6.092, 4.233, 8.327], [2.132, 8.198, 11.643], [2.488, 2.455, 6.847], [8.942, 10.105, 8.207], [6.124, 3.7, 6.784], [1.508, 7.546, 6.069], [8.492, 1.073, 5.297], [2.894, 2.204, 10.92], [8.794, 0.321, 9.688], [8.352, 6.63, 9.307], [3.309, 4.565, 8.313], [6.03, 0.002, 5.196], [0.724, 1.404, 5.219], [4.856, 3.549, 10.342], [3.623, 2.792, 23.113], [5.373, 3.909, 23.395], [0.126, 5.319, 22.913], [5.366, 5.28, 24.864], [7.211, 3.224, 18.826], [7.169, 0.016, 20.867], [6.614, 5.264, 17.864], [7.126, 1.326, 24.504], [7.124, 0.07, 22.922], [6.523, 9.271, 16.624], [1.872, 0.03, 24.876], [5.305, 3.14, 19.625], [7.12, 8.043, 23.105], [5.437, 9.484, 21.29], [1.804, 9.304, 21.241], [0.594, 9.512, 18.902], [2.234, 8.273, 19.528], [3.858, 0.382, 20.774], [0.2, 5.46, 20.846], [1.996, 2.944, 19.683], [3.611, 5.32, 22.913], [9.064, 3.082, 19.469], [8.876, 3.908, 23.398], [8.87, 5.283, 24.865], [4.163, 7.296, 19.63], [4.928, 3.96, 21.366], [8.878, 0.03, 24.874], [5.373, 0.031, 24.878], [5.37, 9.161, 23.405], [3.806, 5.587, 20.697], [3.62, 0.068, 22.921], [3.687, 9.657, 19.214], [0.125, 2.793, 23.115], [3.616, 6.571, 24.498], [1.874, 3.91, 23.401], [0.15, 0.072, 20.663], [0.125, 0.071, 22.917], [0.119, 8.045, 23.108], [5.377, 2.473, 24.924], [1.866, 7.723, 24.928], [5.734, 1.475, 20.77], [9.609, 6.925, 19.82], [8.67, 5.513, 17.993], [3.624, 1.324, 24.504], [1.471, 8.927, 15.971], [5.724, 5.234, 19.557], [3.84, 8.795, 16.754], [1.876, 2.473, 24.932], [5.371, 7.721, 24.926], [9.068, 4.136, 21.164], [6.455, 1.284, 16.823], [7.118, 6.574, 24.494], [3.721, 1.886, 19.353], [7.116, 5.319, 22.909], [5.23, 8.268, 18.143], [8.871, 9.161, 23.401], [0.125, 1.322, 24.505], [0.581, 0.964, 16.454], [9.411, 7.849, 17.467], [10.292, 9.571, 16.848], [7.127, 2.794, 23.111], [8.866, 7.723, 24.925], [2.878, 6.944, 15.307], [1.89, 4.155, 21.317], [1.869, 9.161, 23.401], [3.619, 8.044, 23.114], [3.336, 4.423, 19.158], [1.894, 6.606, 20.626], [1.87, 5.281, 24.875], [8.874, 2.474, 24.931], [8.92, 9.452, 21.241], [0.119, 6.575, 24.498], [9.257, 3.515, 14.767], [8.783, 6.962, 18.534], [7.804, 8.626, 13.453], [6.542, 10.168, 18.826], [9.56, 9.691, 14.96], [5.122, 3.596, 17.38], [6.882, 8.296, 12.296], [8.574, 0.144, 17.44], [0.495, 2.149, 17.379], [6.712, 6.791, 12.192], [1.823, 1.319, 20.929], [3.096, 4.912, 16.455], [2.125, 7.21, 17.66], [7.315, 3.896, 16.157], [0.326, 4.223, 19.302], [5.325, 2.762, 14.954], [2.598, 7.977, 16.362], [5.269, 6.515, 17.116], [7.076, 10.445, 17.385], [5.476, 9.034, 12.256], [0.326, 1.696, 18.895], [1.797, 2.951, 17.404], [5.962, 2.951, 13.555], [7.278, 7.345, 18.708], [8.842, 1.337, 20.436], [9.715, 2.955, 17.153]]}, "structure_after_r2SCAN": {"cell_angstrom": [10.5, 10.5, 30.0], "elements": "O Si O O O Si Si Si Si O O Si O O O O Si O O O O O O Si O Si O O O O O Si O O O O Si O O Si O O Si O Si Si O O O Si Si Si Si O Si Si O Si O O O Si Si O O O O O O O O O O Hf O O O Hf Hf Hf O O O Hf O O O O Hf Hf Hf Hf O Hf Hf O O O O O Hf Hf O O O Hf Hf Hf O O O O O O O Hf O O O O O O O Hf O O Hf Hf Hf O O Hf O O O O Hf O O O O O O Hf La P O O O O P O P O O La O O O O P O P O O O P O O O", "tags": "10011101111111000001100011010111011110101011100001010001110100000111000122221112212121111111212211222121222122221112111221121212211122112211221211111111111111111111111111", "positions_angstrom": [[5.481, 1.032, 10.701], [4.524, 10.298, 5.732], [1.972, 4.996, 6.278], [3.214, 10.183, 9.884], [1.433, 5.918, 12.452], [4.504, 2.33, 11.087], [3.104, 3.962, 6.848], [9.49, 9.401, 13.447], [5.908, 9.972, 10.783], [10.469, 7.212, 10.675], [9.456, 10.493, 12.231], [0.902, 7.358, 12.006], [2.001, 0.471, 12.18], [1.519, 3.233, 12.812], [4.598, 0.019, 7.37], [3.506, 0.895, 5.069], [0.924, 6.164, 6.743], [7.426, 4.479, 6.125], [9.435, 8.549, 8.442], [0.68, 4.797, 14.738], [5.967, 4.658, 12.981], [1.912, 10.171, 6.673], [0.801, 6.593, 8.312], [9.848, 1.529, 6.076], [10.481, 8.178, 13.074], [7.308, 5.379, 12.308], [3.828, 8.836, 5.508], [4.794, 2.477, 12.674], [4.62, 3.964, 6.181], [3.229, 4.849, 14.206], [5.73, 6.078, 9.504], [9.94, 7.19, 9.167], [3.237, 8.404, 8.026], [0.206, 1.922, 10.964], [7.51, 4.71, 10.841], [7.418, 9.224, 10.982], [2.055, 9.831, 10.992], [7.57, 10.186, 7.325], [8.567, 5.345, 13.22], [2.565, 8.672, 6.552], [0.632, 9.969, 10.219], [9.697, 3.078, 6.483], [6.163, 3.407, 16.295], [7.258, 2.551, 13.424], [7.46, 5.319, 9.341], [2.15, 1.126, 5.952], [9.974, 0.565, 7.389], [9.91, 5.659, 6.359], [6.497, 2.114, 6.712], [4.769, 4.792, 9.189], [7.138, 0.727, 6.142], [9.972, 0.471, 10.776], [8.919, 4.444, 6.831], [8.658, 4.427, 8.449], [4.135, 9.626, 8.655], [1.641, 2.039, 11.757], [5.482, 9.223, 9.433], [1.785, 4.74, 13.574], [6.092, 4.233, 8.327], [2.165, 8.339, 11.583], [2.488, 2.455, 6.847], [8.942, 10.105, 8.207], [6.124, 3.7, 6.784], [1.508, 7.546, 6.069], [8.492, 1.073, 5.297], [2.931, 2.267, 10.772], [8.811, 0.409, 9.636], [8.39, 6.641, 9.284], [3.309, 4.565, 8.313], [6.03, 0.002, 5.196], [0.724, 1.404, 5.219], [4.864, 3.718, 10.379], [3.783, 3.575, 22.961], [5.533, 4.692, 23.242], [0.286, 6.102, 22.761], [5.526, 6.063, 24.711], [7.323, 3.958, 18.663], [7.313, 0.748, 20.73], [6.732, 5.922, 17.677], [7.286, 2.109, 24.352], [7.283, 0.852, 22.77], [6.628, 9.949, 16.438], [2.032, 0.812, 24.724], [5.424, 3.857, 19.488], [7.28, 8.826, 22.953], [5.574, 10.23, 21.138], [2.004, 10.088, 21.06], [0.708, 10.221, 18.736], [2.37, 9.024, 19.37], [3.987, 1.082, 20.616], [0.344, 6.203, 20.699], [2.109, 3.662, 19.55], [3.771, 6.103, 22.761], [9.174, 3.844, 19.325], [9.036, 4.69, 23.245], [9.03, 6.065, 24.712], [4.273, 7.998, 19.436], [5.07, 4.711, 21.202], [9.038, 0.813, 24.722], [5.533, 0.813, 24.725], [5.53, 9.943, 23.252], [3.921, 6.311, 20.542], [3.78, 0.851, 22.768], [3.843, 10.375, 19.02], [0.285, 3.576, 22.963], [3.776, 7.354, 24.346], [2.033, 4.693, 23.249], [0.276, 0.826, 20.531], [0.285, 0.853, 22.764], [0.279, 8.827, 22.956], [5.537, 3.256, 24.772], [2.025, 8.506, 24.776], [5.893, 2.189, 20.57], [9.687, 7.626, 19.669], [8.8, 6.151, 17.858], [3.784, 2.106, 24.352], [1.628, 9.696, 15.806], [5.836, 5.953, 19.346], [3.988, 9.424, 16.528], [2.036, 3.255, 24.779], [5.531, 8.503, 24.774], [9.207, 4.899, 21.007], [6.518, 1.928, 16.847], [7.278, 7.356, 24.341], [3.835, 2.608, 19.236], [7.276, 6.102, 22.757], [5.35, 8.908, 17.955], [9.031, 9.944, 23.248], [0.285, 2.104, 24.352], [0.573, 1.698, 16.25], [9.554, 8.485, 17.301], [10.434, 10.223, 16.754], [7.287, 3.577, 22.958], [9.026, 8.506, 24.773], [2.876, 7.598, 15.134], [2.051, 4.927, 21.154], [2.029, 9.944, 23.249], [3.778, 8.826, 22.962], [3.442, 5.147, 18.992], [2.015, 7.368, 20.453], [2.03, 6.064, 24.723], [9.034, 3.256, 24.779], [9.089, 10.211, 21.088], [0.279, 7.358, 24.346], [9.251, 3.713, 14.698], [8.898, 7.611, 18.365], [7.896, 8.743, 13.407], [6.747, 10.728, 18.701], [9.63, 10.054, 14.855], [5.186, 4.26, 17.244], [6.941, 8.457, 12.273], [8.69, 0.815, 17.207], [0.584, 2.843, 17.245], [6.736, 6.967, 12.088], [1.924, 2.084, 20.808], [3.192, 5.608, 16.408], [2.214, 7.945, 17.492], [7.338, 4.434, 15.934], [0.465, 4.951, 19.157], [5.302, 3.117, 14.912], [2.698, 8.671, 16.178], [5.353, 7.146, 16.923], [7.197, 11.071, 17.256], [5.545, 9.217, 12.27], [0.458, 2.377, 18.744], [1.898, 3.615, 17.254], [5.91, 3.185, 13.502], [7.39, 7.994, 18.472], [8.972, 2.087, 20.27], [9.799, 3.662, 17.077]]}, "run_times": ["melt and quench of 2 cells with the learned potential PET-MAD, 64 runs (170 atoms): 2,454 to 5,757 s each on 4 vCPUs (AMD EPYC, Intel Xeon).", "r²SCAN relaxation, 128 runs (170 atoms): 108 to 1,222 s each on 16 vCPUs (AMD EPYC, Intel Xeon).", "HSE06 single point, 4 runs (170 atoms): 408 to 921 s each on 16 vCPUs (AMD EPYC, Intel Xeon)."]}